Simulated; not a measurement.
{"title": "On CoCl₂(10-14), one Co atom takes 1 en", "sort": "ligand addition", "process": "A model of a step in thermal atomic layer etching. Materials and reagents are varied systematically, so this pair needn't be a known or workable etch.", "surface": "CoCl₂(10-14). The reacting atom is one of the top Co atoms, chosen for its low coordination. It starts with 5 Cl as neighbours, of which no Cl is terminal.", "notation": "Each energy is that of its equation's right side less the left, so it's negative where energy is released. What isn't in square brackets is a gas. en is ethylenediamine.", "series": [{"series": "On chlorides, heavier halides and chlorinated surfaces, a metal atom takes 1 en", "what_changes": "the surface", "here": "CoCl₂(10-14)"}, {"series": "On the (10-14) face of a dichloride of the CdCl₂ type, a metal atom takes 1 en", "what_changes": "the compound", "here": "CoCl₂"}, {"series": "On CoCl₂(10-14), one Co atom takes 1 of a neutral base", "what_changes": "the ligand", "here": "en"}], "method": {"slab": "The slab was cut from the crystal, at r²SCAN+rVV10's lattice, as a stoichiometric and nonpolar one whose ending the learned potential PET-MAD chose. Both its sides were relaxed in r²SCAN+rVV10 before its lowest atoms were held. Its ions start in high spin, all parallel. The searches for lower electronic states keep that order, and no Hubbard U is used. For this record DFT relaxed all but the 18 held atoms of the slab's 72 (Co₂₄Cl₄₈), in a periodic cell of 12.70 by 12.70 Å at 67° (1.49 nm²) that is 27.5 Å high.", "dft": "Plane-wave PAW DFT in our DFT code, with a cutoff of 570 eV (around which the plane waves fade out), the Γ point alone, Gaussian smearing of 0.02 eV and a dipole correction. Each gas is one molecule in a box, at the same cutoff. Structures were converged on r²SCAN+rVV10's own forces, to 0.03 eV/Å unless a doubt says otherwise, by our optimiser, in which a learned potential only chooses the next point. Each energy is then a single point with a search for lower electronic states, magnetic ones included. The values in HSE06-D3(BJ), rev-vdW-DF2, RPBE and ωB97M-V are such single points on r²SCAN+rVV10's structures, and not those methods' own minima or saddles. RPBE has no dispersion term, so can put a state that dispersion binds, as it does a large adsorbed molecule, far too high.", "search": "Each changed surface was searched with the potential PET-MAD-S 1.6, learned from r²SCAN without spin, with D3(BJ) added, in 144 to 480 relaxations from random starts, short hot dynamics, ligands placed anew and hops of anions. That potential was shown Mg in place of Co, and Zn for the reacting atom. The lowest forms were then annealed and ranked again by a second learned potential, for further starts. Only forms in which every ligand is whole and bonded to the reacting atom, and no other metal atom has moved by over 1.6 Å, were counted. Those counts include a deeper search, from new starts and with more moves of anions, for the surface without its Co atom and 2 Cl. The vacancy was also searched without the limit on moves, which gained 0.1 eV at most. Molecules' shapes and spins were searched with the learned potential OrbMol-v2. DFT relaxed the lowest one or few of each, and its own lowest is given. A lower form may exist.", "crystal": "The bulk crystal is CoCl₂ in the space group R-3m, relaxed in r²SCAN+rVV10, with a 7×7×7 mesh of k-points. It starts as a ferromagnet, and its largest moment in μB ends at 2.7 in HSE06-D3(BJ), 2.5 in RPBE, 2.5 in rev-vdW-DF2, 2.6 in r²SCAN+rVV10 and 2.7 in ωB97M-V."}, "known_errors": ["This sort of step hasn't been checked against measurements on surfaces.", "A search with twice the effort and another seed led DFT to a form of one of the changed surfaces over 0.1 eV lower in 11 of 46 repeated cases (by up to 1.33 eV). Those repeats were made without any deeper search. On halides, slabs with 1.5 to 2.1 times the atoms changed 12 cases' energies by 0.076 eV on average (2.1% of their mean size), and by at most 0.22. VASP, on the same structures and where it found the same total moments, changed 26 cases' energies by 0.035 eV on average (1.3% of their mean size), and by at most 0.18. A finer k-mesh changed 24 cases' energies by 0.007 eV on average (0.2% of their mean size), and by at most 0.08.", "With two or more ligands on the atom, one search alone can miss a far lower form. ", "Molecules and crystals passed our check of the changes between like cases, against measured or tabulated enthalpies, which include the vibrations that these energies lack. r²SCAN+rVV10's mean errors, with their shares of the enthalpies' mean size, were 0.17 eV (5%) for 19 sublimations of halides, 0.10 eV (9%) for 13 gaseous dimers and adducts, 0.31 eV (33%) for 9 gas reactions that each exchange two to four F for Cl (half of it from InF₃ alone) and 0.33 eV (35%) for 4 reactions that form gaseous acetylacetonates. In the first two groups its values mostly lie above the enthalpies. On r²SCAN+rVV10's structures the four shares were 4, 8, 50 and 52% in HSE06-D3(BJ); 11, 10, 39 and 46% in rev-vdW-DF2; 43, 42, 41 and 53% in RPBE; 4, 5, 35 and 24% in ωB97M-V.", "Energies are electronic ones, extrapolated to no smearing, with no zero-point, thermal or entropy terms and no spin–orbit coupling. They hold for this slab and coverage, and the slab's size wasn't varied for this case.", "These are differences between minima. No barrier was calculated, nor any decomposition of the ligands, and each gas is the one written molecule, though some would condense or form larger ones."], "values": [{"quantity": "energy to take up the last ligand", "definition": "[the starting surface] + en → [the surface with 1 en on its Co atom]", "eV": {"r²SCAN+rVV10": -1.95, "HSE06-D3(BJ)": -1.83, "rev-vdW-DF2": -1.75, "RPBE": -0.76, "ωB97M-V": -1.99}, "agreement": "The 4 methods with dispersion agree on the sign, and span 0.24 eV, or 12% of r²SCAN+rVV10's value. RPBE, without dispersion, has the same sign as r²SCAN+rVV10."}, {"quantity": "energy for the atom to leave with its ligands", "definition": "[the surface with 1 en on its Co atom] → [the surface without its Co atom and 2 Cl] + CoCl₂(en)", "eV": {"r²SCAN+rVV10": 2.61, "HSE06-D3(BJ)": 2.71, "rev-vdW-DF2": 1.93, "RPBE": 0.16, "ωB97M-V": 2.96}, "agreement": "The 4 methods with dispersion agree on the sign, and span 1.03 eV, or 39% of r²SCAN+rVV10's value. RPBE, without dispersion, has the same sign as r²SCAN+rVV10."}, {"quantity": "energy for the atom to leave as its plain halide", "definition": "[the starting surface] → [the surface without its Co atom and 2 Cl] + CoCl₂", "eV": {"r²SCAN+rVV10": 2.85, "HSE06-D3(BJ)": 3.03, "rev-vdW-DF2": 2.12, "RPBE": 0.88, "ωB97M-V": 3.11}, "agreement": "The 4 methods with dispersion agree on the sign, and span 0.99 eV, or 35% of r²SCAN+rVV10's value. RPBE, without dispersion, has the same sign as r²SCAN+rVV10."}, {"quantity": "energy of the whole removal from this site", "definition": "[the starting surface] + en → [the surface without its Co atom and 2 Cl] + CoCl₂(en)", "eV": {"r²SCAN+rVV10": 0.66, "HSE06-D3(BJ)": 0.88, "rev-vdW-DF2": 0.19, "RPBE": -0.6, "ωB97M-V": 0.98}, "agreement": "The 4 methods with dispersion agree on the sign, and span 0.79 eV, or 120% of r²SCAN+rVV10's value. RPBE, without dispersion, has the opposite sign to r²SCAN+rVV10."}, {"quantity": "energy of the whole removal from the bulk crystal", "definition": "[one Co atom's share of the bulk crystal] + en → CoCl₂(en)", "eV": {"r²SCAN+rVV10": 0.11, "HSE06-D3(BJ)": 0.2, "rev-vdW-DF2": -0.04, "RPBE": -0.71, "ωB97M-V": 0.25}, "agreement": "The 4 methods with dispersion disagree on the sign, and span 0.29 eV, at least twice the size of r²SCAN+rVV10's value. RPBE, without dispersion, has the opposite sign to r²SCAN+rVV10."}], "notes": ["HSE06-D3(BJ)'s values are less sure, since the program warned of the starting surface, the surface with 1 en on its Co atom and the surface without its Co atom and 2 Cl (dispersion reference change).", "D3's coefficients for Co switch near these structures, by a step of about 0.05 eV for each such atom, so HSE06-D3(BJ)'s values, and any that build on them, are less sure."], "states": {"about": "All of these are r²SCAN+rVV10's, unless a key names another method. An atom's number is its place in the cell, and a bonded neighbour is any atom within about 1.3 times the sum of the covalent radii. Atoms' moments are Hirshfeld's. A slab's gap and edges are those of the whole thin slab at its k-points, surface states and underside included, so they aren't the material's own. Where a molecule has no bound empty level, its LUMO is a state of its box. The dipole is the whole cell's, and is positive where its positive end is on top. Numbers differ from state to state. Positions are those of the reacting atom, its ligands and their bonded neighbours, or of the atoms around a vacancy, with the vacuum along +z.", "each": [{"state": "the starting surface", "formula": "Co₂₄Cl₄₈", "bonded_neighbours_Å": {"Co15": "Cl63 2.32, Cl62 2.32, Cl44 2.35, Cl60 2.49, Cl45 2.49"}, "bonds_that_tie_it_to_the_surface_Å": {"Co15": [2.32, 2.32, 2.35, 2.49, 2.49]}, "bader_charges_e": {"Co15": 1.21}, "moments_muB": {"cell": 72.0, "Co15": 2.64, "sizes on the other Co": "2.62 to 2.64"}, "gap_eV": {"r²SCAN+rVV10": 1.56, "HSE06-D3(BJ)": 3.9}, "band_edges_from_the_vacuum_eV": {"r²SCAN+rVV10": {"highest_filled": -6.66, "lowest_empty": -5.1}, "HSE06-D3(BJ)": {"highest_filled": -7.62, "lowest_empty": -3.72}}, "dipole_e_Å": 0.01, "positions_Å": "Co15 14.56 9.95 13.64; Cl44 14.70 9.74 11.30; Cl45 14.06 7.51 13.74; Cl60 17.00 9.46 13.74; Cl62 15.25 12.11 14.14; Cl63 12.31 10.15 14.15"}, {"state": "the surface with 1 en on its Co atom", "formula": "Co₂₄C₂H₈N₂Cl₄₈", "other_starts_relaxed_by_dft_lie_higher_by_eV": [0.0, 0.44], "bonded_neighbours_Å": {"Co15": "N73 2.13, Cl63 2.34, Cl62 2.42, Cl44 2.42, Cl45 2.52, Cl60 2.58"}, "bonds_that_tie_it_to_the_surface_Å": {"Co15": [2.34, 2.42, 2.42, 2.52, 2.58]}, "ligands'_bonds_to_metal_atoms_Å": ["en: N73–Co15 2.13, N76–Co17 2.13"], "rise_from_its_starting_place_Å": 0.2, "bader_charges_e": {"Co15": 1.23, "N73": -1.07, "N76": -1.06, "sum over the ligands": 0.22}, "moments_muB": {"cell": 72.0, "Co15": 2.62, "sizes on the other Co": "2.62 to 2.64"}, "gap_eV": {"r²SCAN+rVV10": 1.38, "HSE06-D3(BJ)": 3.88}, "band_edges_from_the_vacuum_eV": {"r²SCAN+rVV10": {"highest_filled": -5.1, "lowest_empty": -3.72}, "HSE06-D3(BJ)": {"highest_filled": -6.24, "lowest_empty": -2.36}}, "dipole_e_Å": 1.16, "positions_Å": "Co15 14.56 9.86 13.84; Co17 11.71 7.94 13.84; Cl44 14.73 9.73 11.43; Cl45 14.12 7.39 13.72; Cl60 17.11 9.48 13.78; Cl62 15.28 12.15 14.14; Cl63 12.25 10.24 13.91; N73 14.74 9.56 15.94; C74 13.62 9.34 16.87; C75 13.01 7.94 16.81; N76 11.79 7.84 15.97; H77 15.22 10.42 16.20; H78 15.43 8.81 16.04; H79 13.97 9.51 17.90; H80 12.86 10.09 16.65; H81 13.73 7.22 16.44; H82 12.75 7.64 17.84; H83 11.12 8.55 16.24; H84 11.34 6.95 16.15"}, {"state": "en", "formula": "C₂H₈N₂", "other_starts_relaxed_by_dft_lie_higher_by_eV": [0.15], "bader_charges_e": {"N4": -1.04}}, {"state": "the surface without its Co atom and 2 Cl", "formula": "Co₂₃Cl₄₆", "other_starts_relaxed_by_dft_lie_higher_by_eV": [0.93], "bonded_neighbours_Å": {"Cl43": "Co7 2.34, Co23 2.34", "Cl59": "Co10 2.22, Co23 2.44", "Cl60": "Co16 2.22, Co7 2.44", "Co23": "Cl43 2.34, Cl53 2.43, Cl59 2.44, Cl56 2.50, Cl50 2.50, Cl48 2.52", "Co7": "Cl43 2.34, Cl53 2.43, Cl60 2.44, Cl45 2.50, Cl32 2.51, Cl30 2.52", "Co10": "Cl59 2.22, Cl58 2.27, Cl57 2.29, Cl56 2.29", "Co16": "Cl60 2.22, Cl61 2.27, Cl47 2.29, Cl45 2.29"}, "moments_muB": {"cell": 69.0, "sizes on the other Co": "2.60 to 2.64"}, "gap_eV": {"r²SCAN+rVV10": 1.39, "HSE06-D3(BJ)": 3.7}, "dipole_e_Å": 0.09, "positions_Å": "Co7 14.15 7.48 11.44; Co10 18.08 11.65 13.58; Co16 11.62 7.37 13.58; Co23 16.99 9.37 11.44; Cl43 14.69 9.75 11.33; Cl59 17.01 9.72 13.85; Cl60 13.81 7.60 13.85"}, {"state": "CoCl₂(en)", "formula": "CoC₂H₈N₂Cl₂", "other_starts_relaxed_by_dft_lie_higher_by_eV": [0.05, 0.66], "bonded_neighbours_Å": {"Co1": "N7 2.09, N4 2.09, Cl3 2.18, Cl2 2.18"}, "bader_charges_e": {"Co1": 1.16, "Cl2": -0.69, "Cl3": -0.69, "N4": -1.08, "N7": -1.08}, "moments_muB": {"molecule": 3.0, "Co1": 2.58, "Cl2": 0.14, "Cl3": 0.14}, "homo_lumo_gap_eV": {"r²SCAN+rVV10": 1.65, "HSE06-D3(BJ)": 4.23}, "positions_Å": "Co1 8.45 9.29 8.90; Cl2 7.30 8.88 10.71; Cl3 9.54 10.97 8.04; N4 7.32 8.48 7.34; C5 7.79 7.09 7.21; C6 9.30 7.05 7.34; N7 9.69 7.63 8.65; H8 7.50 9.01 6.50; H9 6.33 8.52 7.53; H10 7.33 6.51 8.01; H11 7.49 6.63 6.26; H12 9.67 6.02 7.21; H13 9.76 7.67 6.57; H14 10.67 7.87 8.66; H15 9.52 6.97 9.41"}, {"state": "CoCl₂", "formula": "CoCl₂", "bonded_neighbours_Å": {"Co1": "Cl2 2.06, Cl3 2.06"}, "bader_charges_e": {"Co1": 1.06, "Cl3": -0.53}, "moments_muB": {"molecule": 3.0, "Co1": 2.58, "Cl2": 0.21, "Cl3": 0.21}}]}, "run_times": ["r²SCAN+rVV10 relaxation in our DFT code, with the learned potential PET-MAD choosing the steps, 8 runs (69 to 84 atoms): 333 to 1,389 s each on 16 vCPUs (AMD EPYC, Intel Xeon).", "r²SCAN+rVV10 single point in our DFT code, with a search for lower electronic states, 8 runs (69 to 84 atoms): 234 to 1,376 s each on 16 vCPUs (AMD EPYC, Intel Xeon).", "search for low forms with the learned potential PET-MAD and D3(BJ), 5 runs (69 to 84 atoms): 965 to 1,533 s each on 16 vCPUs (AMD EPYC).", "search for low forms with the learned potential PET-MAD and D3(BJ) (72 atoms): 906 s on 32 vCPUs (Intel Xeon).", "rev-vdW-DF2 single point in our DFT code, with a search for lower electronic states, 4 runs (69 to 84 atoms): 100 to 1,303 s each on 16 vCPUs (AMD EPYC, Intel Xeon).", "RPBE single point in our DFT code, with a search for lower electronic states, 4 runs (69 to 84 atoms): 73 to 263 s each on 16 vCPUs (AMD EPYC, Intel Xeon).", "HSE06-D3(BJ) single point in our DFT code, with a search for lower electronic states, 3 runs (69 to 84 atoms): 38 to 58 s each on one H100.", "ωB97M-V single point in our DFT code, with a search for lower electronic states, 3 runs (69 to 72 atoms): 124 to 126 s each on one H200.", "anneals by molecular dynamics, and relaxations with a learned potential, and not DFT, 3 runs (69 to 84 atoms): 27 to 108 s each on one shared H100.", "ωB97M-V single point in our DFT code, with a search for lower electronic states (84 atoms): 144 s on one H100.", "search for a molecule's low forms with the learned potential OrbMol-v2, 3 runs (3 to 15 atoms): 11 to 38 s each on 8 vCPUs (AMD EPYC).", "r²SCAN+rVV10 relaxation of a molecule in our DFT code, with the learned potential OrbMol-v2 choosing the steps, 6 runs (3 to 15 atoms): 18 to 361 s each on 16 vCPUs (AMD EPYC, Intel Xeon).", "r²SCAN+rVV10 single point of a molecule in our DFT code, with a search for lower electronic states, 3 runs (3 to 12 atoms): 40 to 79 s each on 8 vCPUs (AMD EPYC).", "rev-vdW-DF2 single point of a molecule in our DFT code, with a search for lower electronic states, 2 runs (3 to 12 atoms): 26 to 40 s each on 8 vCPUs (AMD EPYC).", "RPBE single point of a molecule in our DFT code, with a search for lower electronic states, 2 runs (3 to 12 atoms): 15 to 25 s each on 8 vCPUs (AMD EPYC).", "HSE06-D3(BJ) single point of a molecule in our DFT code, with a search for lower electronic states (12 atoms): 32 s on 8 vCPUs (AMD EPYC).", "ωB97M-V single point of a molecule in our DFT code, with a search for lower electronic states (12 atoms): 86 s on 8 vCPUs (AMD EPYC).", "r²SCAN+rVV10 single point of a molecule in our DFT code, with a search for lower electronic states, 3 runs (15 atoms): 87 to 261 s each on 16 vCPUs (AMD EPYC, Intel Xeon, Intel Xeon 6975P-C).", "rev-vdW-DF2 single point of a molecule in our DFT code, with a search for lower electronic states (15 atoms): 47 s on 16 vCPUs (Intel Xeon 6975P-C).", "RPBE single point of a molecule in our DFT code, with a search for lower electronic states (15 atoms): 47 s on 16 vCPUs (AMD EPYC).", "HSE06-D3(BJ) single point of a molecule in our DFT code, with a search for lower electronic states (15 atoms): 14 s on one H100.", "ωB97M-V single point of a molecule in our DFT code, with a search for lower electronic states (15 atoms): 31 s on one H100.", "HSE06-D3(BJ) single point of a molecule in our DFT code, with a search for lower electronic states (3 atoms): 17 s on one H200.", "ωB97M-V single point of a molecule in our DFT code, with a search for lower electronic states (3 atoms): 27 s on one H200.", "HSE06-D3(BJ) single point in our DFT code, with a search for lower electronic states (69 atoms): 52 s on one H200.", "r²SCAN+rVV10 single point of the bulk crystal in our DFT code, with a search for lower electronic states (3 atoms): 8 s on 16 vCPUs (AMD EPYC).", "rev-vdW-DF2 single point of the bulk crystal in our DFT code, with a search for lower electronic states (3 atoms): 6 s on 16 vCPUs (AMD EPYC).", "RPBE single point of the bulk crystal in our DFT code, with a search for lower electronic states (3 atoms): 6 s on 16 vCPUs (AMD EPYC).", "HSE06-D3(BJ) single point of the bulk crystal in our DFT code, with a search for lower electronic states (3 atoms): 100 s on 16 vCPUs (AMD EPYC).", "ωB97M-V single point of the bulk crystal in our DFT code, with a search for lower electronic states (3 atoms): 30 s on one H200."]}